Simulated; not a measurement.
{"series": "The residual resistivity of amorphous Ni–Al–O with about 40 at.% O", "what_changes": "the share of Al, in place of Ni", "about": "These values are gathered from the members' own records, and the series may have further members that aren't given here. A pair of members is compared in the methods that have both. The methods disagree on it if two put it in opposite orders, each by more than any stated margin, and it's otherwise too close to tell if one is within that margin. Signs are counted likewise. A percentage is null where the mean size is within the margin. Agreement between methods doesn't show that they're right.", "quantities": [{"quantity": "the residual resistivity, in µΩ·cm", "methods_and_checks": ["The Kubo–Greenwood formula on plane-wave DFT in VASP, with our own extrapolation from an added scattering rate η to none, in three glasses of about 140 atoms that a learned potential quenched, with their atoms at rest after relaxations by a learned potential and then PBEsol. The cells' scatter leaves a value unsure by several per cent or more, in all the methods alike, so close members' order is unsure. We haven't tested the size of the glass's cell, or the speed of its quench. This method missed its lab check on glasses. r²SCAN (or PBEsol, for one with moments) was off by a factor of 1.5 on average, where our limit for passing is 1.35, against the measured resistivities of 14 amorphous alloys of transition metals with Si, Al or N. It was too low for 12 of them, and sevenfold too low for the richest in Si. It also put two of Ti with Si in the wrong order, among three pairs that differ only in composition. All were of two elements, only one had N, and none had Cu, Ru, Rh, Ir, B, C, O or two transition metals."], "members": [{"member": "12.1 at.% Al", "note": "In r²SCAN the cells have so few levels near the Fermi level, in one spin, that the extrapolation is doubtful. Its moments began parallel, and its electrons' spins never flip. Unaligned moments or spin–orbit coupling could raise the value. r²SCAN tends to overestimate metals' moments. Above about 300 µΩ·cm, localisation and the functionals' too small gaps matter, so the true value may be far higher. The methods differ by over 30%. Its elements have begun to part, on the scale of the whole cell, so the value may depend on the cell's size.", "PBEsol": 422.0, "r²SCAN": 846.0, "LDA": 374.0}, {"member": "24.3 at.% Al", "note": "In PBEsol, r²SCAN and LDA the cells have so few levels near the Fermi level, in one spin, that the extrapolation is doubtful. Its moments began parallel, and its electrons' spins never flip. Unaligned moments or spin–orbit coupling could raise the value. r²SCAN tends to overestimate metals' moments. Above about 300 µΩ·cm, localisation and the functionals' too small gaps matter, so the true value may be far higher. Its elements have begun to part, on the scale of the whole cell, so the value may depend on the cell's size. A glass has a void, whose middle is 3.1 Å from any atom.", "PBEsol": 693.0, "r²SCAN": 705.0, "LDA": 651.0}], "agreement": {"margin": 10.0, "all methods": {"on_each_member's_sign": {"agree": 2, "disagree": 0}, "on_each_pair's_order": {"agree": 0, "disagree": 1}}, "r²SCAN against PBEsol": {"on_each_member's_sign": {"agree": 2, "disagree": 0}, "on_each_pair's_order": {"agree": 0, "disagree": 1}, "mean_difference": 218.0, "mean_absolute_difference_as_percent_of_the_mean_size": 39.1, "mean_absolute_difference_in_changes_between_members_as_percent_of_their_mean_size": 152.0}, "LDA against PBEsol": {"on_each_member's_sign": {"agree": 2, "disagree": 0}, "on_each_pair's_order": {"agree": 1, "disagree": 0}, "mean_difference": -45.0, "mean_absolute_difference_as_percent_of_the_mean_size": 8.1, "mean_absolute_difference_in_changes_between_members_as_percent_of_their_mean_size": 2.2}}}]}